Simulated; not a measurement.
{"formula": "Sb2Se3", "space_group": "Pnma", "property": "a dopant's or impurity's charge states, levels and formation energy", "of": {"defect": "P on Sb's site", "site": ["Sb", "4c", 0.0304, 0.25, 0.171]}, "series": ["Guests on Sb's site in Sb2Se3 (Pnma)", "P on Sb's site in different crystals"], "results": {"r²SCAN+rVV10": {"method": {"name": "r²SCAN+rVV10 supercell at one k-point, searched from several starting structures in PBEsol, corrected for its size, and set against HSE06's band edges, with the energies of the states that are stable or nearly so from a larger supercell of 120 atoms at four k-points", "program": "VASP 6.6.1 for the supercells and the alignment of the band edges, and our DFT code for the host's permittivities, gap in HSE06 and competing phases, with our own scripts for the search, the relaxations and the size correction", "known_error": "As it's run here, against 16 measured levels of s and p elements on a site (12 in Si or Ge), this method was 0.09 eV off on average, or 7% of the gap (34% at worst), where guessing mid-gap is 31% off. That passed our mark. It gave no value for 2 more. The tests of the method as it's run here weren't blind: the calculation, and our rules for which values count, were refined after results on those cases had been seen, though nothing was fitted to them. Formation energies were checked only for 8 interstitial 3d metals in Si, and were 0.43 eV (16%) from measured ones on average, and mostly too low.", "formation_energies": "They are VASP's, all lowered by 0.01 eV, which is our DFT code's difference from it on single points at a charge of 0, each with its own elements. That is because VASP's PAW files here are lighter."}, "values": {"host_band_gap_in_HSE06_eV": 1.41, "stable_charges": [2, 0, -2], "further_charges_may_be_stable": true, "transition_levels": [{"charges": "+2/0", "above_valence_band_eV": 0.22, "below_conduction_band_eV": 1.19}, {"charges": "0/-2", "above_valence_band_eV": 1.21, "below_conduction_band_eV": 0.2}], "formation_energy_with_fermi_level_at_valence_band_top_eV": {"+2": -0.09, "0": 0.36, "-1": 1.97, "-2": 2.79}, "formation_energy_with_fermi_level_in_mid_gap_eV": 0.36, "growth_for_these_energies": {"favours_the_defect": "most", "chemical_potentials_from_elements_at_0_K_eV": {"P": 0.0, "Sb": -0.46}, "in_equilibrium_with": ["elemental P", "solid Sb₄(P₂Se₆)₃ from the Materials Project"]}}, "bader_charges": {"method": "Bader's partition of r²SCAN+rVV10's density in our DFT code, on VASP's structures and spins, in units of e. They are usually much smaller than formal charges.", "by_the_cell's_charge": {"+2": {"guest": 0.42, "atom_that_it_replaces": 1.01, "nearest_neighbours": [{"element": "Se", "count": 3, "mean_charge": -0.36, "in_the_perfect_crystal": -0.68}]}, "0": {"guest": 0.43, "atom_that_it_replaces": 1.01, "nearest_neighbours": [{"element": "Se", "count": 3, "mean_charge": -0.5, "in_the_perfect_crystal": -0.67}]}, "−2": {"guest": 0.1, "atom_that_it_replaces": 1.01, "nearest_neighbours": [{"element": "Sb", "count": 1, "mean_charge": 0.9, "in_the_perfect_crystal": 1.01}, {"element": "Se", "count": 2, "mean_charge": -0.53, "in_the_perfect_crystal": -0.68}]}}}, "second_code": {"method": "Our DFT code repeated the stable states in r²SCAN+rVV10 as single points on VASP's structures and spins, with its own PAW files and its own energies of the elements. It then searched each for a lower electronic state, with the spin free and the atoms held. The structures, the band edges, any change in a larger supercell and any hydrogen-like estimate are taken from the first calculation, so those aren't checked.", "levels_above_valence_band": {"(+2/0)": {"VASP_eV": 0.22, "dft_eV": 0.23, "difference_as_percent_of_the_gap": 0.6}, "(0/−2)": {"VASP_eV": 1.21, "dft_eV": 1.23, "difference_as_percent_of_the_gap": 0.8}}, "formation_energy_from_the_elements_in_mid_gap": {"VASP_eV": 0.83, "difference_as_percent": -1.6}, "search_by_charge": {"+2": "It found no state more than 0.05 eV lower.", "0": "It found no state more than 0.05 eV lower.", "−2": "It found no state more than 0.05 eV lower."}}}, "HSE06": {"method": {"name": "HSE06 supercell at one k-point, with the atoms relaxed from where r²SCAN+rVV10 left them after a search in PBEsol, and corrected for its size, with r²SCAN+rVV10's changes of energy in a larger supercell of 120 atoms at four k-points", "program": "Our DFT code, after the semilocal runs in VASP 6.6.1, with our own scripts for the search, the relaxations and the size correction", "known_error": "As it's run here, against 18 measured levels of s and p elements on a site (13 in Si or Ge), this method was 0.08 eV off on average, or 9% of the gap (36% at worst), and mostly too high, where guessing mid-gap is 32% off. That passed our mark. The tests of the method as it's run here weren't blind: the calculation, and our rules for which values count, were refined after results on those cases had been seen, though nothing was fitted to them."}, "values": {"host_band_gap_eV": 1.44, "stable_charges": [2, 0, -2], "further_charges_may_be_stable": true, "transition_levels": [{"charges": "+2/0", "above_valence_band_eV": 0.32, "below_conduction_band_eV": 1.13}, {"charges": "0/-2", "above_valence_band_eV": 1.32, "below_conduction_band_eV": 0.12}]}}, "DD-RSH-CAM": {"method": {"name": "DD-RSH-CAM supercell at one k-point, with the atoms relaxed from where r²SCAN+rVV10 left them after a search in PBEsol, and corrected for its size, with r²SCAN+rVV10's changes of energy in a larger supercell of 120 atoms at four k-points", "program": "Our DFT code, after the semilocal runs in VASP 6.6.1, with our own scripts for the search, the relaxations and the size correction", "known_error": "As it's run here, against 16 measured levels of s and p elements on a site (13 in Si or Ge), this method was 0.10 eV off on average, or 10% of the gap (42% at worst), and mostly too high, where guessing mid-gap is 31% off. That passed our mark. It gave no value for 2 more. The tests of the method as it's run here weren't blind: the calculation, and our rules for which values count, were refined after results on those cases had been seen, though nothing was fitted to them."}, "values": {"host_band_gap_eV": 1.37, "stable_charges": [2, 0, -2], "further_charges_may_be_stable": true, "transition_levels": [{"charges": "+2/0", "above_valence_band_eV": 0.27, "below_conduction_band_eV": 1.11}, {"charges": "0/-2", "above_valence_band_eV": 1.28, "below_conduction_band_eV": 0.09}]}}}, "formation_energy_from_the_elements_in_mid_gap": {"about": "The guest comes from its element at 0 K, and any atom that it replaces returns to its own, so no compound limits their chemical potentials. The Fermi level is in the middle of HSE06's gap, and each method has its own lowest charge there. The elements have r²SCAN's structures and magnetic orders in each method, but for weak moments and moves worth under 0.05 eV, and any change that r²SCAN found in a larger supercell is added in each. Unless it's noted otherwise, the r²SCAN and rev-vdW-DF2 values are VASP's, shifted by our DFT code's difference from it on single points in r²SCAN. The HSE06 value comes from the same code and supercells as its levels, with no dispersion forces. The rev-vdW-DF2 value comes from single points in VASP on r²SCAN's structures and spins, at each charge within 0.5 eV of the lowest in r²SCAN. HSE06's and rev-vdW-DF2's formation energies haven't been checked against measurements.", "r²SCAN+rVV10": {"program": "VASP, shifted towards our DFT code", "charge": 0}, "HSE06": {"program": "our DFT code", "charge": 0, "energy_eV": 0.76, "by_charge_with_fermi_level_at_valence_band_top_eV": {"+2": 0.13, "0": 0.76, "−2": 3.41}}, "rev-vdW-DF2": {"program": "VASP, shifted towards our DFT code", "charge": 0, "energy_eV": 0.78}}, "explaining_quantities": {"about": "These are for the first supercell, and the charges that came out stable, except those whose energy is only an estimate. Each functional relaxes from the last one's structure, and stops once it's predicted to gain under 8 meV more (16 in r²SCAN, after its first step), so distances may be a few hundredths of an Å off its own minimum, or still the last one's. One k-point can split bonds that should be equal, by as much as 6% for a soft centre in a narrow gap, and so a splitting of that size doesn't show a real distortion. A guest's move off its site may be false too. Orbitals are Kohn–Sham ones at the supercell's one k-point, which misses the band edges, and count from that functional's own valence-band top with no correction for the cell's charge, so they aren't transition levels. The nearest atoms needn't all be bonded.", "host_band_edges_on_r²SCAN+rVV10's_structure_with_the_mean_potentials_aligned": {"r²SCAN+rVV10": {"valence_band_top_eV": 0.0, "conduction_band_bottom_eV": 1.09}, "HSE06": {"valence_band_top_eV": -0.21, "conduction_band_bottom_eV": 1.21}}, "host_static_permittivity_in_r²SCAN_principal_values": [12.8, 101.4, 108.6], "r²SCAN+rVV10": {"moments_and_shares": "within VASP's atomic spheres", "nearest_atoms_of_the_replaced_atom_Å": {"Se": [2.67, 2.68, 2.69, 3.2, 3.22, 3.25]}, "by_charge": {"+2": {"nearest_atoms_Å": {"Se": [2.28, 2.31, 2.34, 3.4, 3.42], "Sb": [3.52]}, "guest_off_its_site_Å": 0.91, "largest_move_of_a_host_atom_Å": 1.14, "the_cell's_moment_μB": 0, "highest_filled_orbital": {"eV": -0.08, "percent_on_the_guest": 0}, "lowest_empty_orbital": {"eV": 1.04, "percent_on_the_guest": 1}}, "0": {"no_atom_moved_in_this_functional": true, "nearest_atoms_Å": {"Se": [2.31, 2.32, 2.32, 3.33, 3.38, 3.54]}, "guest_off_its_site_Å": 0.41, "largest_move_of_a_host_atom_Å": 0.24, "the_cell's_moment_μB": 0, "highest_filled_orbital": {"eV": -0.11, "percent_on_the_guest": 1}, "lowest_empty_orbital": {"eV": 1.33, "percent_on_the_guest": 3}}, "-2": {"nearest_atoms_Å": {"Se": [2.3, 2.32, 3.38, 3.44, 3.64], "Sb": [2.7]}, "guest_off_its_site_Å": 1.28, "largest_move_of_a_host_atom_Å": 0.95, "the_cell's_moment_μB": 0, "highest_filled_orbital": {"eV": 0.13, "percent_on_the_guest": 10}, "lowest_empty_orbital": {"eV": 1.37, "percent_on_the_guest": 0}}}}, "HSE06": {"moments_and_shares": "Hirshfeld's and Voronoi's, in our DFT code", "nearest_atoms_of_the_replaced_atom_Å": {"Se": [2.64, 2.66, 2.67, 3.21, 3.25, 3.26]}, "by_charge": {"+2": {"nearest_atoms_Å": {"Se": [2.28, 2.29, 2.31, 3.4, 3.42], "Sb": [3.51]}, "guest_off_its_site_Å": 0.93, "largest_move_of_a_host_atom_Å": 1.15, "the_cell's_moment_μB": 0, "highest_filled_orbital": {"eV": -0.07, "percent_on_the_guest": 0}, "lowest_empty_orbital": {"eV": 1.55, "percent_on_the_guest": 2}}, "0": {"nearest_atoms_Å": {"Se": [2.29, 2.31, 2.32, 3.33, 3.37, 3.58]}, "guest_off_its_site_Å": 0.39, "largest_move_of_a_host_atom_Å": 0.25, "the_cell's_moment_μB": 0, "highest_filled_orbital": {"eV": -0.13, "percent_on_the_guest": 1}, "lowest_empty_orbital": {"eV": 1.74, "percent_on_the_guest": 4}}, "-2": {"nearest_atoms_Å": {"Se": [2.29, 2.3, 3.41, 3.47, 3.66], "Sb": [2.67]}, "guest_off_its_site_Å": 1.34, "largest_move_of_a_host_atom_Å": 0.99, "the_cell's_moment_μB": 0, "highest_filled_orbital": {"eV": 0.13, "percent_on_the_guest": 12}, "lowest_empty_orbital": {"eV": 1.76, "percent_on_the_guest": 0}}}}, "DD-RSH-CAM": {"moments_and_shares": "Hirshfeld's and Voronoi's, in our DFT code", "nearest_atoms_of_the_replaced_atom_Å": {"Se": [2.66, 2.67, 2.68, 3.21, 3.25, 3.25]}, "by_charge": {"+2": {"nearest_atoms_Å": {"Se": [2.27, 2.29, 2.32, 3.41, 3.41], "Sb": [3.52]}, "guest_off_its_site_Å": 0.91, "largest_move_of_a_host_atom_Å": 1.17, "the_cell's_moment_μB": 0, "highest_filled_orbital": {"eV": -0.08, "percent_on_the_guest": 0}, "lowest_empty_orbital": {"eV": 1.45, "percent_on_the_guest": 2}}, "0": {"nearest_atoms_Å": {"Se": [2.3, 2.32, 2.32, 3.33, 3.37, 3.56]}, "guest_off_its_site_Å": 0.4, "largest_move_of_a_host_atom_Å": 0.25, "the_cell's_moment_μB": 0, "highest_filled_orbital": {"eV": -0.13, "percent_on_the_guest": 1}, "lowest_empty_orbital": {"eV": 1.65, "percent_on_the_guest": 4}}, "-2": {"nearest_atoms_Å": {"Se": [2.29, 2.31, 3.4, 3.46, 3.65], "Sb": [2.69]}, "guest_off_its_site_Å": 1.32, "largest_move_of_a_host_atom_Å": 0.98, "the_cell's_moment_μB": 0, "highest_filled_orbital": {"eV": 0.13, "percent_on_the_guest": 12}, "lowest_empty_orbital": {"eV": 1.69, "percent_on_the_guest": 0}}}}}, "structure": {"host": {"relaxed_in": "r²SCAN+rVV10", "relaxed_by": "our DFT code", "cell": {"a": 12.011, "b": 3.989, "c": 11.609}, "sites": [["Sb", "4c", 0.0304, 0.25, 0.171], ["Sb", "4c", 0.3552, 0.25, 0.9615], ["Se", "4c", 0.0531, 0.25, 0.6286], ["Se", "4c", 0.2104, 0.25, 0.3061], ["Se", "4c", 0.3721, 0.25, 0.5542]], "starting_structure": "a measured one from the Crystallography Open Database"}, "defect_in_r²SCAN+rVV10": {"supercell_vectors_Å": [[0.0, 0.0, -11.609], [0.0, -11.966, 0.0], [-12.011, 0.0, 0.0]], "the_16_nearest_atoms_from_the_guest_by_charge_Å": {"+2": [["Se", 1.51, -1.56, -0.71], ["Se", 1.5, 1.75, 0.13], ["Se", -1.24, 0.58, -1.89], ["Se", -0.8, -1.35, 3.02], ["Se", 2.56, 0.88, 2.1], ["Sb", 0.15, -3.47, 0.58], ["Se", -3.44, 0.61, 0.9], ["Sb", -0.27, -1.47, -3.43], ["Se", -0.71, 2.61, 3.1], ["Se", -1.56, -3.34, -1.93], ["Sb", -0.18, 2.77, -3.6], ["Sb", 1.57, -1.47, 4.02], ["Sb", -4.29, -1.39, -0.88], ["Sb", 4.27, 0.57, -1.81], ["Se", 2.39, -3.39, 2.19], ["Sb", 0.11, 4.63, 1.01]], "0": [["Se", 1.75, 0.01, 1.5], ["Se", 0.77, 1.77, -1.3], ["Se", 0.77, -1.78, -1.28], ["Se", -1.4, -1.95, 2.31], ["Se", -1.41, 2.03, 2.31], ["Se", -2.34, 0.07, -2.66], ["Sb", -0.42, -3.93, 0.04], ["Sb", -0.41, 3.94, 0.03], ["Sb", 0.97, -2.0, 3.37], ["Sb", 0.96, 2.02, 3.37], ["Se", -4.22, 0.04, 0.23], ["Sb", 3.49, 0.02, -2.43], ["Sb", -1.14, -1.89, -3.99], ["Se", 1.77, -3.95, 1.55], ["Sb", -1.15, 2.02, -3.98], ["Se", 1.78, 3.98, 1.54]], "-2": [["Se", 1.87, 1.1, -0.78], ["Se", -1.16, -0.57, -1.93], ["Sb", 0.07, 2.69, 0.28], ["Se", -3.13, -0.74, 1.04], ["Se", -0.28, 1.23, 3.2], ["Se", 2.0, -2.93, -0.81], ["Se", 2.81, -0.77, 2.22], ["Sb", 0.1, 1.29, -3.57], ["Se", -1.25, 3.21, -2.0], ["Sb", -3.89, 1.26, -0.71], ["Se", -0.3, -2.75, 3.14], ["Sb", 0.14, -2.8, -3.32], ["Se", -3.14, 3.27, 1.04], ["Sb", 2.23, 1.19, 3.93], ["Se", 2.82, 3.19, 2.22], ["Sb", 0.71, -4.78, 0.4]]}}}, "notes": {"on all the methods": ["Charges from +2 to −2 were calculated, in a supercell of 60 atoms whose images lie 11.6 Å apart. There, at one mean-value k-point, away from Γ, VASP relaxed 111 defect structures with PBEsol, and then, with r²SCAN+rVV10, the best at each charge that the defect held. A relaxation stops, often at its first step in the second functional, once it is predicted to gain under 4 meV more in the first or 8 meV in the second (16 after its first step), and that gain is counted. One that runs out of steps may have up to 50 meV left. The size correction (after Kumagai and Oba) uses a static permittivity of 13 to 109 by axis. Of the structures in PBEsol, 40 began from random distortions on the reported site, at charges of +2, 0, −1 and −2, and 15 of these came to no usable end. Where PBEsol left other forms near the best there, the lowest few were relaxed in r²SCAN+rVV10 too. Last, four in PBEsol began from the best structure of a nearby charge. That stage, with its finds carried to nearby charges, lowered the first supercell's own state by 0.18 eV at −2. Since the first supercell's size can decide between close structures, two more of them, at a charge of +2, were relaxed in r²SCAN+rVV10 in a larger one too. So was one that came of relaxing a winner's structure at a nearby charge in the first supercell, at a charge of 0. For the charge +2 such a structure lies 0.10 eV (7% of HSE06's gap) below the earlier choice there, and 0.04 eV below it in the first supercell. It takes that one's place in both cells. A structure that was replaced didn't go on to the hybrids, in which it could be the lower. Each of two sites of Sb had its own search through the charges. The numbers here are for the site Sb1, on which the defect costs least in r²SCAN+rVV10, to within 0.1 eV, in mid-gap.", "The levels on the other site are only for information, and are from r²SCAN+rVV10's energies in the first supercell, counted from HSE06's valence-band top. On Sb2 it costs 0.02 eV more in mid-gap, and has no level in the gap.", "An electron that might trap itself beside it wasn't sought.", "Only the nearest neighbours are listed, so longer bonds may be left out.", "An element's sites are numbered in the order in which the structure lists them.", "Every value leaves out spin–orbit coupling, which in r²SCAN+rVV10 narrows the host's gap by 0.09 eV (8%).", "The host was relaxed with its symmetry kept. On a coarser k-mesh that both codes took, VASP's gap with the supercell's PAW files differs from our DFT code's in HSE06 by −0.030 eV (−2.1%), and in DD-RSH-CAM by −0.054 eV (−4.0%). The conduction-band bottom is set by our DFT code's gap, so depths below it from VASP's cells would change by as much against VASP's own.", "DD-RSH-CAM's share of exact exchange comes from the electronic permittivity in r²SCAN, and wasn't made self-consistent. Fitted to the screening in the random-phase approximation on r²SCAN's bands, its inverse range is 1.19 Å⁻¹.", "The search can still miss a lower structure. In 91 settled defects of a random sample, twelve further random starting structures at each charge that they held lowered the least energy at some Fermi level by over 0.1 eV in 11, in r²SCAN's first supercell. The median of those falls was 0.4 eV (17% of the gap), and the largest 1.9 eV. Counting unstable charges too, 27 of 424 states fell by over 0.1 eV. This record's values include no such further random structures.", "At a charge of −2, the stage with random starts replaced the search's earlier state, for a gain of under 0.5 eV. That earlier state didn't go on to any larger supercell or hybrid, where it could be the lower. ", "To scale any error here, 0.1 eV is 7.1% of this crystal's gap in HSE06. The tests and other runs of ours that the methods' notes cite mostly used earlier builds of the programs."], "on r²SCAN+rVV10": ["Aligned by the mean electrostatic potential, HSE06's valence-band top lies 0.21 eV below r²SCAN+rVV10's, and its conduction-band bottom 0.12 eV above r²SCAN+rVV10's, whose gap is 1.09 eV with the supercell's settings. Unless it is said below, a deep level stays put while those edges move, so its depth changes by that edge's shift.", "With r²SCAN+rVV10, VASP also relaxed the states that are stable or nearly so in a larger supercell, of 120 atoms whose images lie 16.7 Å apart, and corrected them likewise. That changed their energies by 0.00 eV at +2, −0.02 eV at 0, +0.03 eV at −1 and +0.05 eV at −2. In that cell they and the perfect crystal were last relaxed with four k-points in place of one, which by itself changed their energies by up to 0.01 eV, except that a state with a trapped or a widely spread carrier kept one, and takes that change from a state without it. The results include those changes, while the structures and the relaxation that follows a capture are the first cell's. Any other charge takes the change of the nearest one that was repeated, or of that one's earlier structure where the larger cell chose another. Counting from the valence-band top, and with the structures that the larger cell chose, the first cell alone gave (+2/0) at 0.23 eV; (0/−2) at 1.18 eV.", "The level (+2/0) takes more than one electron at once, and there the charge +1 lies at most 0.22 eV higher (which is what a free hole adds to the charge of 0), so the size of any negative U isn't known. The level (0/−2) takes more than one electron at once (negative U), and there the charge −1 lies 0.40 eV higher.", "At a charge of 0, it has 5 Se at 2.31 to 3.38 Å, where Sb had 6 Se at 2.67 to 3.23 Å (of which 1 Se is now 3.54 Å away), and lies 0.4 Å off the site. At a charge of +2, it has 4 Se at 2.28 to 3.40 Å, where Sb had 6 Se at 2.67 to 3.23 Å (of which 2 Se are now 3.42 to 4.12 Å away), and lies 0.9 Å off the site, and one Se atom has moved 1.1 Å towards the defect's site, and two Se have formed a bond of 2.40 Å. At a charge of −2, it has 2 Se at 2.31 Å and 1 Sb at 2.70 Å, where Sb had 6 Se at 2.67 to 3.23 Å (of which 4 Se are now 3.44 to 4.19 Å away), and lies 1.3 Å off the site, and one Sb atom has moved 1.0 Å off its site.", "The following capture's numbers are only for information, and aren't settled, since a carrier has a wide orbital, which so small a cell confines. At a charge of −2 the defect can capture a hole from the valence-band top, which frees 0.82 eV. The atoms then move, by 16.6 amu^½ Å in mass-weighted distance. Any error in HSE06's gap passes into these energies. This capture is at the level (−1/−2), 0.82 eV above the valence-band top and 0.60 eV below the conduction-band bottom. That isn't among the levels above, since the state at a charge of −1 misses being stable by 0.40 eV where it comes nearest. In that state, with one unpaired electron and 48% of the atoms' spin on one P, it has 3 Se at 2.28 to 3.20 Å, where Sb had 6 Se at 2.67 to 3.23 Å (of which 3 Se are now 3.01 to 3.49 Å away), and lies 0.5 Å off the site.", "That near the valence-band top, and at so high a charge, (+2/0) may not lie in the gap at all, given the error of the correction for the cell's size. That near the conduction-band bottom, and at so high a charge, (0/−2) may not lie in the gap at all, given the error of the correction for the cell's size.", "With the Fermi level less than 0.04 eV above the valence-band top, or less than 0.02 eV below the conduction-band bottom, its energy is below zero, so it would form until it had pushed the Fermi level back.", "The chemical potentials rest on energies at 0 K in r²SCAN+rVV10, by our DFT code, of the elements, the host and any competing phases, each relaxed within its symmetry and searched for lower magnetic states in small cells. Those phases were picked from lists of known and predicted crystals by earlier calculations and learned potentials' estimates, so one may have been missed. Unmeasured cells that seem to be only the host with a little of the guest weren't counted."], "on HSE06": ["Our DFT code then relaxed the perfect cell and four of the defect's structures in HSE06, on the same lattice but without dispersion forces. The perfect cell's atoms moved by up to 0.03 Å, which gained 0.14 eV, and the defect's structures were given the same moves beforehand. The valence-band top and the gap of 1.44 eV are HSE06's by our DFT code for the crystal's own cell, whose atoms were relaxed likewise, but on a k-mesh and with its symmetry kept. That widened the gap by 0.03 eV.", "At each structure's end our DFT code searched for a lower electronic state, with the net spin free. The atoms were held in that search, so it can miss a state that is lower only once they have moved. For the states that count it found none more than 0.03 eV lower.", "With r²SCAN+rVV10, VASP also relaxed the states that are stable or nearly so in a larger supercell, of 120 atoms whose images lie 16.7 Å apart, and corrected them likewise. That changed their energies by 0.00 eV at +2, −0.02 eV at 0, +0.03 eV at −1 and +0.05 eV at −2. In that cell they and the perfect crystal were last relaxed with four k-points in place of one, which by itself changed their energies by up to 0.01 eV, except that a state with a trapped or a widely spread carrier kept one, and takes that change from a state without it. HSE06 wasn't run in that cell, and its energies at those charges are given the same changes. Any other charge takes the change of the nearest one that was repeated, or of that one's earlier structure where the larger cell chose another.", "As the Fermi level rises through the gap, the defect's charge goes from +2 to 0, then −2. (+2/0) lies 0.32 eV above the valence-band top and 1.13 eV below the conduction-band bottom. It takes more than one electron at once, and there the charge +1 lies at most 0.32 eV higher (which is what a free hole adds to the charge of 0), so the size of any negative U isn't known. (0/−2) lies 1.32 eV above the valence-band top and 0.12 eV below the conduction-band bottom. It takes more than one electron at once (negative U), and there the charge −1 lies 0.29 eV higher.", "Counting from the valence-band top, the study from r²SCAN+rVV10's energies, in HSE06's gap of 1.41 eV on r²SCAN's structure, has (+2/0) at 0.22 eV; (0/−2) at 1.21 eV.", "At a charge of 0, it has 3 Se at 2.29 to 2.32 Å, where Sb had 3 Se at 2.64 to 2.67 Å, and lies 0.4 Å off the site. At a charge of +2, it has 3 Se at 2.28 to 2.31 Å, where Sb had 3 Se at 2.64 to 2.67 Å (of which 1 Se is now 3.40 Å away), and lies 0.9 Å off the site, and one Se atom has moved 1.1 Å towards the defect's site, and two Se have formed a bond of 2.36 Å. At a charge of −2, it has 2 Se at 2.30 Å and 1 Sb at 2.67 Å, where Sb had 3 Se at 2.64 to 2.67 Å (of which 2 Se are now 3.66 to 3.70 Å away), and lies 1.3 Å off the site, and one Sb atom has moved 1.0 Å off its site.", "The defect's own relaxation in HSE06 gained 0.07 eV at +2, 0.01 eV at 0, 0.03 eV at −1 and 0.05 eV at −2.", "The following capture's numbers are only for information, and aren't settled, since one of its two states isn't counted as stable. At a charge of −2 the defect can capture a hole from the valence-band top, which frees 1.03 eV. The atoms then move, by 17.3 amu^½ Å in mass-weighted distance, and give 0.88 eV to phonons, so the emission peaks at 0.15 eV. Of that relaxation, 0.07 eV is the correction for the cell's size, mostly for the ions' polarisation beyond it. The motion and its forces are only those within the cell. That makes the band 0.18 eV wide at half its height in the cold, and 0.50 eV at 300 K. The two states' parabolas cross 0.01 eV up, which is the classical barrier to capture without light. Any error in HSE06's gap passes into these energies. This capture is at the level (−1/−2), 1.03 eV above the valence-band top and 0.41 eV below the conduction-band bottom. That isn't among the levels above, since the state at a charge of −1 misses being stable by 0.29 eV where it comes nearest. In that state, with one unpaired electron and 48% of the atoms' spin on one P, it has 2 Se at 2.27 Å, where Sb had 3 Se at 2.64 to 2.67 Å (of which 1 Se is now 3.07 Å away), and lies 0.5 Å off the site.", "That near the conduction-band bottom, and at so high a charge, (0/−2) may not lie in the gap at all, given the error of the correction for the cell's size."], "on DD-RSH-CAM": ["Our DFT code then relaxed the perfect cell and four of the defect's structures in DD-RSH-CAM, on the same lattice but without dispersion forces. The perfect cell's atoms moved by up to 0.03 Å, which gained 0.07 eV, and the defect's structures were given the same moves beforehand. The valence-band top and the gap of 1.37 eV are DD-RSH-CAM's by our DFT code for the crystal's own cell, whose atoms were relaxed likewise, but on a k-mesh and with its symmetry kept. That widened the gap by 0.02 eV. DD-RSH-CAM's share of exact exchange falls from 100% at short range to 7% at long range, which is the inverse of the crystal's electronic permittivity, and is half way between at 0.4 Å.", "At each structure's end our DFT code searched for a lower electronic state, with the net spin free. The atoms were held in that search, so it can miss a state that is lower only once they have moved. For the states that count it found none more than 0.03 eV lower.", "With r²SCAN+rVV10, VASP also relaxed the states that are stable or nearly so in a larger supercell, of 120 atoms whose images lie 16.7 Å apart, and corrected them likewise. That changed their energies by 0.00 eV at +2, −0.02 eV at 0, +0.03 eV at −1 and +0.05 eV at −2. In that cell they and the perfect crystal were last relaxed with four k-points in place of one, which by itself changed their energies by up to 0.01 eV, except that a state with a trapped or a widely spread carrier kept one, and takes that change from a state without it. DD-RSH-CAM wasn't run in that cell, and its energies at those charges are given the same changes. Any other charge takes the change of the nearest one that was repeated, or of that one's earlier structure where the larger cell chose another.", "As the Fermi level rises through the gap, the defect's charge goes from +2 to 0, then −2. (+2/0) lies 0.27 eV above the valence-band top and 1.11 eV below the conduction-band bottom. It takes more than one electron at once, and there the charge +1 lies at most 0.27 eV higher (which is what a free hole adds to the charge of 0), so the size of any negative U isn't known. (0/−2) lies 1.28 eV above the valence-band top and 0.09 eV below the conduction-band bottom. It takes more than one electron at once (negative U), and there the charge −1 lies 0.29 eV higher.", "Counting from the valence-band top, the study from r²SCAN+rVV10's energies, in HSE06's gap of 1.4 eV, has (+2/0) at 0.22 eV; (0/−2) at 1.21 eV. That puts (+2/0) 1.19 eV and (0/−2) 0.20 eV below HSE06's conduction-band bottom.", "At a charge of 0, it has 5 Se at 2.30 to 3.37 Å, where Sb had 5 Se at 2.65 to 3.23 Å, and lies 0.4 Å off the site. At a charge of +2, it has 4 Se at 2.27 to 3.41 Å, where Sb had 5 Se at 2.65 to 3.23 Å (of which 2 Se are now 3.41 to 4.12 Å away), and lies 0.9 Å off the site, and one Se atom has moved 1.2 Å towards the defect's site, and two Se have formed a bond of 2.36 Å. At a charge of −2, it has 2 Se at 2.30 Å and 1 Sb at 2.69 Å, where Sb had 5 Se at 2.65 to 3.23 Å (of which 4 Se are now 3.46 to 4.25 Å away), and lies 1.3 Å off the site, and one Sb atom has moved 1.0 Å off its site.", "The defect's own relaxation in DD-RSH-CAM gained 0.04 eV at +2, 0.01 eV at 0, 0.02 eV at −1 and 0.03 eV at −2.", "The following capture's numbers are only for information, and aren't settled, since one of its two states isn't counted as stable. At a charge of −2 the defect can capture a hole from the valence-band top, which frees 0.99 eV. The atoms then move, by 17.1 amu^½ Å in mass-weighted distance, and give 0.82 eV to phonons, so the emission peaks at 0.17 eV. Of that relaxation, 0.07 eV is the correction for the cell's size, mostly for the ions' polarisation beyond it. The motion and its forces are only those within the cell. That makes the band 0.17 eV wide at half its height in the cold, and 0.49 eV at 300 K. The two states' parabolas cross 0.01 eV up, which is the classical barrier to capture without light. Any error in DD-RSH-CAM's gap passes into these energies. This capture is at the level (−1/−2), 0.99 eV above the valence-band top and 0.38 eV below the conduction-band bottom. That isn't among the levels above, since the state at a charge of −1 misses being stable by 0.29 eV where it comes nearest. In that state, with one unpaired electron and 45% of the atoms' spin on one P, it has 3 Se at 2.27 to 3.23 Å, where Sb had 5 Se at 2.65 to 3.23 Å (of which 2 Se are now 3.05 to 3.45 Å away), and lies 0.5 Å off the site.", "That near the valence-band top, and at so high a charge, (+2/0) may not lie in the gap at all, given the error of the correction for the cell's size. That near the conduction-band bottom, and at so high a charge, (0/−2) may not lie in the gap at all, given the error of the correction for the cell's size."]}, "run_times": ["HSE06 single point, with a search for lower states, in our DFT code, 2 runs (60 atoms): 223 to 671 s each on 8 vCPUs (AMD EPYC, Intel Xeon).", "HSE06 relaxation, with a search for lower states, in our DFT code, 5 runs (60 atoms): 258 to 1,748 s each on 8 vCPUs (AMD EPYC, Intel Xeon).", "HSE06 band edges of the host in our DFT code (20 atoms): 21 s on 16 vCPUs (AMD EPYC).", "HSE06 relaxation of the host's own cell in our DFT code (20 atoms): 90 s on 8 vCPUs (AMD EPYC).", "HSE06 band edges of the host in our DFT code (20 atoms): 42 s on 8 vCPUs (Intel Xeon).", "DD-RSH-CAM single point, with a search for lower states, in our DFT code, 2 runs (60 atoms): 271 to 729 s each on 8 vCPUs (AMD EPYC).", "DD-RSH-CAM relaxation, with a search for lower states, in our DFT code, 5 runs (60 atoms): 269 to 1,360 s each on 8 vCPUs (AMD EPYC, Intel Xeon).", "DD-RSH-CAM band edges of the host in our DFT code (20 atoms): 33 s on 16 vCPUs (AMD EPYC).", "DD-RSH-CAM relaxation of the host's own cell in our DFT code (20 atoms): 147 s on 8 vCPUs (AMD EPYC).", "DD-RSH-CAM band edges of the host in our DFT code (20 atoms): 92 s on 8 vCPUs (AMD EPYC).", "HSE06 single point of a reference in our DFT code, 2 runs (2 to 4 atoms): 9 to 18 s each on 8 vCPUs (AMD EPYC).", "r²SCAN+rVV10 single point, with a search for lower states, in our DFT code, 4 runs (60 atoms): 57 to 104 s each on 8 vCPUs (AMD EPYC, Intel Xeon).", "r²SCAN+rVV10 single point of a reference in our DFT code, 2 runs (2 to 4 atoms): 10 s each on 8 vCPUs (AMD EPYC, Intel Xeon)."]}